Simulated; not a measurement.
{"formula": "MnGeO3", "space_group": "Pbca", "property": "sound speeds, the Debye temperature, and rough estimates of the thermal conductivity", "method": {"name": "Christoffel's equation for sound, starting from the crystal as relaxed in optB88-vdW", "program": "VASP 6.6.1", "in_general": "The elastic constants, from strained cells in the ground state's own method, give the speeds and the Debye temperature. Cahill's model gives the conductivity of a glass, and Slack's formula a rough one for the crystal, with no scattering calculated and the anharmonicity guessed from Poisson's ratio. In our test on 51 measured crystals, with r²SCAN's elastic constants, Slack's was typically off by a factor of 2.6, either way. The ground state's own program gives the stresses. Our own scripts fit the elastic constants to them, and apply the published formulas."}, "structure": {"cell": {"a": 5.494, "b": 19.441, "c": 9.277}, "sites": [["Mn", "8c", 0.1397, 0.1233, 0.1518], ["Mn", "8c", 0.1512, 0.1221, 0.5127], ["Ge", "8c", 0.0381, 0.7293, 0.6568], ["Ge", "8c", 0.2004, 0.028, 0.8365], ["O", "8c", 0.0252, 0.6801, 0.1617], ["O", "8c", 0.0466, 0.6895, 0.4873], ["O", "8c", 0.1168, 0.5557, 0.6815], ["O", "8c", 0.174, 0.5698, 0.9857], ["O", "8c", 0.1757, 0.1927, 0.7194], ["O", "8c", 0.1953, 0.5632, 0.3374]], "relaxed_in": "optB88-vdW", "starting_structure": "a calculated one from the Materials Project"}, "values": {"longitudinal_sound_speed_of_a_polycrystal_in_km/s": null, "shear_sound_speed_of_a_polycrystal_in_km/s": null, "Debye_mean_of_the_sound_speeds_in_km/s": null, "highest_sound_speed_in_any_direction_in_km/s": null, "lowest_sound_speed_in_any_direction_in_km/s": null, "acoustic_impedance_of_a_polycrystal_in_MRayl": null, "Debye_temperature_from_the_elastic_constants_in_K": null, "least_lattice_thermal_conductivity_at_300_K_by_Cahill's_model_in_W/(m_K)": null, "lattice_thermal_conductivity_at_300_K_by_Slack's_formula_in_W/(m_K)": null}, "notes_on_the_results": {"notes": ["Sound, from the elastic constants by VASP's optB88-vdW: not settled, since a strained cell's calculation failed."]}, "run_times": {"this_calculation": ["The learned potential PET-OMat, finite-difference Hessian to precondition DFT's relaxation, 2 runs (80 atoms): 42 s each on 4 vCPUs (AMD EPYC).", "VASP, optB88-vdW relaxation in a fixed cell for the elastic constants, unfinished (80 atoms, 135 k-points, spin-polarised): 5.0 h on 32 vCPUs (AMD EPYC).", "Together these used 160 vCPU-hours."]}}